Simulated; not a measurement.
{"material": "amorphous SiO₂/largely crystalline HfO₂ with an oxide layer of 75% Yb and 25% In", "family": "dipole layers between amorphous silica and largely crystalline hafnia", "design": {"dopant": "Yb", "codopant": "In", "share": 25}, "added_cations_1e14_per_cm2": {"In": 1.81, "Yb": 5.44}, "method": "Learned potentials made this structure. NEP89 quenched the two films, and PET-MAD relaxed them, and then, with every mass set to 25 u, melted the middle of the stack at 5000 K, held it at 3200 K for 4.5 ps, cooled it to 1400 K in 9 ps and then to 100 K, and relaxed it. r²SCAN in VASP at 420 eV (PAW, Γ point, dipole correction) then relaxed it for up to 12 steps, towards 0.12 eV/Å. Atoms tagged 0 stayed where the potentials put them, and those tagged 2 moved as one body. A threshold shift is the vacuum step of a blank, which is the same stack with a layer of HfO₂, less this stack's. The learned potential is poor for open 4f shells, so it melted Lu in place of Yb, and only the DFT relaxation tells the two apart. There Yb is trivalent, with its 4f electrons held in the core, so their levels are left out of the gap. Our DFT code has no PAW file of Eu, Gd or Yb with 4f in the core, so VASP calculated these cells. The undoped ones are our DFT code's.", "check_against_measurements": "This method missed its check: for six elements, differences between mean shifts were 0.32 V off, where 0.25 was allowed and predicting no change gives 0.44. That supports a large change's direction, and not its size. The other quantities are unchecked. No measured shift was compared for In. No measured shift was compared for Yb.", "limits": "There is no silicon channel, gate metal or fixed charge, and the layer was put at the interface by hand. The potentials have no explicit long-range electrostatics. PET-MAD's energies favour large dipoles more than r²SCAN's do, so it probably exaggerates differences between layers. The slab's free faces can set its gap. The melt's height is fixed by an assumed volume for each oxide, which the added thickness mostly repeats.", "note": "This is one small glass. Its step scatters from glass to glass by 0.6 to 1.2 V, depending on the layer, so only the mean of many is a prediction. A state's shares are of its weight inside VASP's PAW spheres, and another division would give other shares.", "zero_of_the_shifts": "The blank only adds HfO₂ to HfO₂, which should shift nothing, yet its vacuum step lies 0.26 ± 0.05 V from that of the stack with no layer, for an unknown cause. So the zero of these shifts is unsure by about that much, and those from the blank were mostly more negative than the measured ones. This layer's mean shift is negative from the blank and positive from the stack with no layer, so the calculation doesn't show which way it moves a threshold.", "threshold_shift_of_all_cells_V": {"mean": -0.165, "standard_error": 0.072, "cells": 125, "mean_from_the_stack_with_no_layer": 0.103}, "r2SCAN": {"vacuum_step_hafnia_less_silica_eV": -0.099, "slab_gap_eV": 3.288, "highest_filled_state_shares": {"Si": 0.0, "O": 0.93, "Hf": 0.04, "Yb": 0.03, "In": 0.0}, "lowest_empty_state_shares": {"Si": 0.02, "O": 0.2, "Hf": 0.67, "Yb": 0.06, "In": 0.06}, "threshold_shift_V": -1.142, "largest_force_left_eV_per_angstrom": 0.139, "dopants": {"In": {"effective_coordination_number": 5.76, "oxygen_bond_angstrom": 2.207, "share_of_its_oxygens_on_Si": 0.4, "share_of_its_oxygens_on_Hf": 0.6}, "Yb": {"effective_coordination_number": 4.86, "oxygen_bond_angstrom": 2.171, "share_of_its_oxygens_on_Si": 0.56, "share_of_its_oxygens_on_Hf": 0.56}}, "Si_O_Si_bridges": 39, "oxygens_on_one_Si": 18, "O_O_bonds": 0}, "structure_from_the_learned_potentials": {"cell_angstrom": [10.5, 10.5, 29.0], "elements": "Si Si O O O O Si Si O Si Si Si O O Si O O O O O Si Si Si O Si Si O O Si Si O Si O O O O O Si Si O O O O O O O O O O O Si O Si O O O Si O O O Si O O O O O O O O Si Si O O O O O Hf Hf Hf O O O Hf O O O O O Hf O Hf O Hf O O O O Hf O O Hf O Hf Hf Hf O O Hf Hf O Hf O O O O O Hf O O O O O Hf Hf Hf O Hf O Hf O O O O O O Hf O O O O O Hf O Hf Yb Yb O Yb O In Yb O O O O Yb Yb O In O O O O O", "tags": "11101110100010000010101010011111000100001110011001001010010111100110010111211111121212222121212112221222111211222212111221212112221111222222112111111111111111111111", "positions_angstrom": [[1.707, 1.627, 11.322], [8.031, 1.123, 9.152], [1.94, 5.706, 9.546], [2.651, 1.291, 7.174], [6.199, 7.707, 17.675], [9.813, 9.464, 12.067], [7.472, 7.128, 16.835], [8.625, 1.405, 6.064], [9.837, 6.222, 11.865], [2.862, 2.906, 7.104], [1.826, 6.92, 8.457], [10.411, 3.842, 6.015], [4.762, 7.025, 11.476], [6.499, 3.457, 7.338], [7.624, 4.631, 7.382], [4.256, 3.054, 6.183], [7.015, 5.874, 6.558], [8.949, 10.359, 5.642], [7.097, 5.827, 15.905], [7.37, 8.236, 5.516], [9.486, 0.508, 11.81], [3.783, 0.12, 7.212], [2.613, 4.264, 9.927], [3.461, 9.398, 6.18], [3.677, 8.018, 12.242], [7.291, 8.768, 8.722], [8.755, 1.414, 7.708], [6.428, 0.361, 14.619], [7.85, 1.034, 14.27], [7.589, 3.975, 10.23], [8.222, 1.071, 12.685], [5.098, 5.465, 11.648], [2.096, 7.242, 5.311], [6.136, 8.044, 7.832], [7.091, 1.838, 5.578], [0.14, 4.049, 13.244], [9.135, 4.276, 6.928], [0.604, 6.722, 5.798], [6.324, 7.329, 6.369], [3.176, 3.6, 8.563], [1.69, 3.14, 10.639], [0.312, 1.412, 12.076], [7.263, 2.445, 9.738], [7.843, 4.937, 8.946], [9.776, 2.42, 5.433], [7.755, 8.052, 10.068], [1.543, 8.351, 9.296], [1.421, 3.504, 6.598], [3.222, 7.095, 7.634], [8.879, 3.889, 11.183], [3.409, 7.758, 6.156], [8.639, 8.682, 7.763], [9.388, 4.809, 12.467], [4.869, 7.239, 5.647], [3.375, 9.104, 11.072], [10.0, 7.893, 5.534], [8.78, 8.806, 6.115], [1.822, 0.462, 10.162], [7.026, 10.352, 8.97], [6.322, 4.734, 10.933], [0.711, 3.676, 14.736], [3.886, 1.055, 15.635], [2.247, 4.304, 14.797], [5.224, 0.85, 6.987], [3.758, 9.966, 8.672], [5.102, 5.173, 13.244], [3.749, 4.57, 11.119], [0.204, 5.249, 5.178], [0.657, 6.54, 7.416], [2.616, 9.606, 9.772], [5.748, 2.313, 6.466], [9.156, 0.693, 10.217], [0.223, 7.98, 18.108], [3.732, 2.94, 19.793], [7.887, 2.486, 23.817], [2.367, 3.301, 17.365], [9.454, 7.898, 19.726], [8.967, 4.211, 19.833], [5.517, 7.866, 19.493], [1.785, 9.625, 15.667], [10.084, 4.174, 15.82], [2.637, 5.99, 23.81], [3.483, 4.935, 16.594], [10.329, 2.489, 23.76], [1.121, 2.496, 20.174], [7.889, 5.984, 23.812], [2.631, 9.49, 23.814], [10.283, 7.741, 21.803], [9.034, 7.738, 23.389], [2.38, 7.261, 12.824], [6.447, 9.486, 22.289], [9.044, 2.016, 19.729], [9.035, 0.735, 23.392], [8.963, 6.106, 20.412], [7.56, 4.232, 22.0], [0.534, 7.305, 15.36], [6.306, 9.593, 20.137], [3.781, 0.737, 23.39], [5.033, 0.736, 21.805], [7.562, 0.733, 22.003], [5.49, 4.214, 19.642], [5.034, 7.735, 21.803], [3.781, 7.739, 23.386], [3.783, 4.238, 23.391], [0.26, 0.704, 19.553], [4.058, 5.132, 18.561], [9.104, 0.416, 15.079], [1.198, 5.991, 22.283], [6.586, 4.4, 14.583], [6.079, 6.064, 20.229], [6.447, 5.985, 22.288], [7.561, 7.737, 22.001], [5.033, 4.236, 21.806], [10.284, 0.737, 21.804], [0.924, 9.236, 20.151], [10.33, 5.99, 23.757], [2.338, 7.88, 14.8], [3.58, 6.706, 15.71], [3.703, 8.411, 19.127], [2.311, 7.741, 21.995], [2.312, 0.74, 21.998], [1.873, 5.975, 17.674], [6.446, 2.483, 22.29], [7.427, 0.853, 19.262], [1.195, 9.49, 22.284], [5.159, 3.886, 16.143], [4.115, 1.036, 19.756], [10.325, 9.49, 23.759], [1.198, 2.489, 22.286], [2.636, 2.49, 23.815], [10.446, 4.348, 18.561], [2.421, 0.608, 18.808], [0.827, 2.108, 15.148], [8.549, 6.716, 18.036], [5.072, 9.486, 23.757], [9.034, 4.234, 23.387], [5.078, 2.486, 23.763], [5.08, 5.99, 23.763], [7.882, 9.486, 23.822], [2.312, 4.239, 22.0], [5.366, 0.898, 18.279], [1.982, 4.096, 19.146], [10.284, 4.235, 21.801], [1.975, 7.538, 19.048], [3.53, 3.585, 13.22], [5.787, 1.77, 16.334], [7.729, 1.424, 17.398], [9.674, 7.902, 10.795], [2.953, 1.638, 12.377], [9.434, 2.148, 16.405], [10.313, 5.998, 16.944], [4.11, 8.911, 13.53], [7.287, 4.134, 18.798], [7.67, 2.58, 14.971], [1.561, 5.99, 20.198], [10.121, 9.269, 16.1], [4.478, 0.531, 13.75], [8.087, 4.885, 13.417], [2.112, 1.088, 16.657], [8.322, 8.209, 16.013], [5.245, 2.656, 13.775], [6.244, 2.29, 20.254], [0.095, 0.715, 17.509], [8.89, 9.846, 19.467]]}, "structure_after_r2SCAN": {"cell_angstrom": [10.5, 10.5, 29.0], "elements": "Si Si O O O O Si Si O Si Si Si O O Si O O O O O Si Si Si O Si Si O O Si Si O Si O O O O O Si Si O O O O O O O O O O O Si O Si O O O Si O O O Si O O O O O O O O Si Si O O O O O Hf Hf Hf O O O Hf O O O O O Hf O Hf O Hf O O O O Hf O O Hf O Hf Hf Hf O O Hf Hf O Hf O O O O O Hf O O O O O Hf Hf Hf O Hf O Hf O O O O O O Hf O O O O O Hf O Hf Yb Yb O Yb O In Yb O O O O Yb Yb O In O O O O O", "tags": "11101110100010000010101010011111000100001110011001001010010111100110010111211111121212222121212112221222111211222212111221212112221111222222112111111111111111111111", "positions_angstrom": [[1.617, 1.594, 11.241], [8.025, 1.116, 9.145], [1.916, 5.692, 9.532], [2.651, 1.291, 7.174], [5.89, 7.357, 17.497], [9.788, 9.39, 12.024], [7.218, 6.836, 16.717], [8.625, 1.405, 6.064], [9.691, 6.096, 11.979], [2.862, 2.906, 7.104], [1.826, 6.92, 8.457], [10.411, 3.842, 6.015], [4.652, 6.91, 11.449], [6.499, 3.457, 7.338], [7.624, 4.631, 7.382], [4.256, 3.054, 6.183], [7.015, 5.874, 6.558], [8.949, 10.359, 5.642], [6.947, 5.498, 15.818], [7.37, 8.236, 5.516], [9.441, 0.433, 11.781], [3.783, 0.12, 7.212], [2.549, 4.228, 9.919], [3.461, 9.398, 6.18], [3.531, 7.879, 12.188], [7.291, 8.768, 8.722], [8.755, 1.414, 7.708], [6.266, 0.095, 14.453], [7.702, 0.782, 14.187], [7.532, 3.938, 10.195], [8.14, 0.947, 12.621], [5.018, 5.354, 11.631], [2.096, 7.242, 5.311], [6.136, 8.044, 7.832], [7.091, 1.838, 5.578], [0.022, 3.821, 13.173], [9.135, 4.276, 6.928], [0.604, 6.722, 5.798], [6.324, 7.329, 6.369], [3.176, 3.6, 8.563], [1.574, 3.098, 10.542], [0.261, 1.339, 12.046], [7.206, 2.419, 9.68], [7.843, 4.937, 8.946], [9.776, 2.42, 5.433], [7.726, 8.025, 10.061], [1.552, 8.348, 9.258], [1.421, 3.504, 6.598], [3.222, 7.095, 7.634], [8.835, 3.801, 11.112], [3.409, 7.758, 6.156], [8.639, 8.682, 7.763], [9.277, 4.627, 12.472], [4.869, 7.239, 5.647], [3.334, 9.069, 11.072], [10.0, 7.893, 5.534], [8.78, 8.806, 6.115], [1.764, 0.43, 10.089], [7.026, 10.352, 8.97], [6.249, 4.679, 10.871], [0.547, 3.335, 14.648], [3.698, 0.832, 15.393], [2.065, 3.989, 14.735], [5.224, 0.85, 6.987], [3.758, 9.966, 8.672], [5.039, 5.005, 13.207], [3.672, 4.465, 11.108], [0.204, 5.249, 5.178], [0.657, 6.54, 7.416], [2.601, 9.592, 9.757], [5.748, 2.313, 6.466], [9.156, 0.672, 10.187], [-0.032, 7.582, 17.981], [3.485, 2.522, 19.623], [7.628, 2.041, 23.626], [2.143, 2.937, 17.231], [9.162, 7.467, 19.575], [8.723, 3.77, 19.691], [5.239, 7.418, 19.329], [1.574, 9.291, 15.578], [9.905, 3.836, 15.708], [2.378, 5.546, 23.619], [3.224, 4.621, 16.494], [10.07, 2.044, 23.568], [0.866, 2.066, 19.998], [7.63, 5.54, 23.621], [2.372, 9.045, 23.623], [10.024, 7.297, 21.612], [8.775, 7.293, 23.198], [2.187, 7.109, 12.635], [6.188, 9.041, 22.098], [8.79, 1.573, 19.568], [8.776, 0.29, 23.2], [8.707, 5.649, 20.252], [7.301, 3.788, 21.809], [0.307, 6.985, 15.242], [6.043, 9.14, 19.957], [3.522, 0.292, 23.198], [4.774, 0.291, 21.614], [7.303, 0.289, 21.812], [5.237, 3.785, 19.475], [4.775, 7.29, 21.612], [3.522, 7.294, 23.195], [3.524, 3.793, 23.2], [0.013, 0.28, 19.41], [3.81, 4.752, 18.444], [8.931, 0.11, 14.976], [0.938, 5.546, 22.092], [6.449, 4.09, 14.51], [5.83, 5.625, 20.054], [6.188, 5.54, 22.097], [7.302, 7.292, 21.81], [4.774, 3.791, 21.615], [10.026, 0.292, 21.613], [0.703, 8.83, 19.993], [10.071, 5.545, 23.566], [2.095, 7.587, 14.678], [3.303, 6.371, 15.561], [3.432, 7.978, 19.005], [2.052, 7.296, 21.804], [2.053, 0.295, 21.807], [1.611, 5.592, 17.537], [6.187, 2.038, 22.098], [7.178, 0.411, 19.112], [0.936, 9.046, 22.093], [4.897, 3.593, 15.952], [3.879, 0.624, 19.587], [10.066, 9.046, 23.568], [0.939, 2.044, 22.095], [2.377, 2.045, 23.624], [10.175, 3.918, 18.388], [2.199, 0.203, 18.64], [0.641, 1.767, 15.032], [8.261, 6.428, 17.946], [4.813, 9.041, 23.566], [8.775, 3.79, 23.196], [4.819, 2.041, 23.572], [4.821, 5.545, 23.572], [7.624, 9.041, 23.631], [2.053, 3.794, 21.809], [5.111, 0.509, 18.097], [1.716, 3.68, 19.008], [10.025, 3.79, 21.61], [1.702, 7.138, 18.941], [3.491, 3.424, 13.228], [5.584, 1.452, 16.209], [7.5, 1.0, 17.268], [9.613, 7.747, 10.856], [2.886, 1.58, 12.254], [9.242, 1.841, 16.388], [10.053, 5.665, 16.819], [3.914, 8.683, 13.535], [7.043, 3.7, 18.649], [7.498, 2.292, 14.946], [1.29, 5.546, 20.034], [9.897, 8.95, 16.006], [4.358, 0.311, 13.542], [7.95, 4.602, 13.372], [1.944, 0.743, 16.506], [8.082, 7.925, 15.919], [5.205, 2.42, 13.6], [5.99, 1.849, 20.081], [-0.127, 0.332, 17.388], [8.638, 9.42, 19.331]]}, "run_times": ["melt and quench of 2 cells with the learned potential PET-MAD, 64 runs (164 atoms): 4,088 to 6,541 s each on 4 vCPUs (AMD EPYC).", "r²SCAN relaxation in VASP, 127 runs (164 atoms): 902 to 9,894 s each on 16 vCPUs (AMD EPYC, Intel Xeon).", "HSE06 single point in VASP, 4 runs (164 atoms): 1,234 to 2,274 s each on 16 vCPUs (AMD EPYC).", "r²SCAN relaxation in VASP, with no result as it passed its time limit: 24,004 s on 16 vCPUs (AMD EPYC)."]}